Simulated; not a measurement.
{"formula": "Ni2FeGe", "space_group": "P4/mmm", "property": "relaxed structure and formation energy", "method": {"name": "r²SCAN", "program": "dft", "known_error": "On magnetic metals in our tests, it missed measured formation enthalpies by 0.08 eV per atom and volumes by 2% on average. Its competing phases and elements may have used any of our builds. Put on one zero, their energies agreed within 0.13 meV per atom in nine of ten, but about one magnetic run in fifty ended in another state."}, "notes": ["A learned potential took the relaxation's first steps, and DFT finished it. No distortion of lower symmetry was looked for, except any that an order of spins or orbitals brings, so the crystal may be unstable against one.", "The hull is built from a list of measured and predicted phases of these elements, in the same method. Most of those were relaxed by a learned potential and then loosely by DFT, which in a few left the potential's cell as it was.", "In our tests the cohesive energies of 22 transition metals missed by 0.4 eV per atom on average, and a compound carries its elements' errors in proportion.", "The states at the Fermi level are averaged over about 0.1 eV.", "The relaxed crystal is itself among the listed phases, one from the Materials Project.", "r²SCAN puts the magnetic metals Cr, Fe and Co too low in energy beside many of their compounds, so one that has been made can seem unstable, most of all where that element is among its competing phases. In our tests, the formation energies of CoSb, Co₂P, Zr₂Co, HfCo₂, FeGe, FeSi and Cr₃Si lay about 0.1 to 0.2 eV per atom above measured ones, but those of Pt's alloys with Cr or Fe (CrPt₃, FePt, FePt₃ and Fe₃Pt) lay about as far below.", "r²SCAN can give a metal moments that are too large, or that the real one lacks, and can choose the wrong order."], "values": {"formation_energy_eV_per_atom": -0.141, "energy_above_hull_meV_per_atom": 62, "cohesive_energy_eV_per_atom": 4.6, "band_gap_eV": 0.0, "states_at_fermi_level_per_eV_per_atom": 0.34, "unenhanced_sommerfeld_coefficient_mJ_per_K2_per_mol_of_atoms": 0.81, "density_g_per_cm3": 8.84, "volume_Å3_per_atom": 11.55, "magnetic_order": "antiferromagnetic", "kind_of_order_is_decided_in_this_method": true, "net_moment_μB_per_formula_unit": 0.0, "dimensions_of_bonding": 3, "is_polar": false, "nearest_neighbours_Å": {"Fe–Ge": 2.53, "Ni–Ni": 2.53}, "neighbours": {"Ni": "4 Ni at 2.53 Å, 4 Fe at 2.54 Å and 4 Ge at 2.54 Å [cuboctahedron]", "Fe": "4 Ge at 2.53 Å and 8 Ni at 2.54 Å [cuboctahedron]", "Ge": "4 Fe at 2.53 Å and 8 Ni at 2.54 Å [cuboctahedron]"}, "shortest_distances_of_other_pairs_Å": {"Fe–Fe": 3.58, "Ge–Ge": 3.58}, "lowest_mixture_of_other_formulas": [{"formula": "Ni5Ge3", "space_group": "C2/c", "share_of_atoms": 0.562, "formation_energy_eV_per_atom": -0.27, "structure_is_from": "the Materials Project"}, {"formula": "Fe8Ni", "space_group": "I4/mmm", "share_of_atoms": 0.281, "formation_energy_eV_per_atom": -0.044, "structure_is_from": "Alexandria"}, {"formula": "Ni3Ge", "space_group": "Pm-3m", "share_of_atoms": 0.156, "formation_energy_eV_per_atom": -0.244, "structure_is_from": "the Materials Project"}], "energy_above_that_mixture_meV_per_atom": 62}, "measured": ["Measured on Ni2FeGe (alloy, Pm-3m): formation enthalpy -103.2 kJ/mol (high-temperature direct reaction calorimetry).", "Measured on Ni2FeGe (alloy, Pm-3m): formation enthalpy -103.2 kJ/mol, or -0.2674 eV/atom (high-temperature direct reaction calorimetry)."], "structure": {"cell": {"a": 3.584, "c": 3.596}, "sites": [["Ni", "2e", 0, 0.5, 0.5], ["Fe", "1a", 0, 0, 0], ["Ge", "1c", 0.5, 0.5, 0]], "relaxed_in": "r²SCAN", "before_relaxation": {"source": "a calculated one from the Alexandria database", "space_group": "P4/mmm", "cell": {"a": 3.59, "c": 3.633}, "sites": [["Ni", "2e", 0, 0.5, 0.5], ["Fe", "1a", 0, 0, 0], ["Ge", "1c", 0.5, 0.5, 0]]}}, "notes_on_the_results": {"notes": ["The formation energy is relative to ferromagnetic fcc Ni, ferromagnetic bcc Fe and diamond Ge.", "Another structure of this formula, one built by analogy with a form of Co₂FeGe, in space group Fm-3m, lies 1 meV per atom below the crystal, which counts as a tie, and has nearly the same volume."]}, "run_times": {"relaxation_and_ground_state": ["The learned potential PET-OMat, first guess at the structure, which DFT may not use (4 atoms): 7 s on 4 vCPUs (AMD EPYC).", "r²SCAN single point, 13 runs: from 6 s (4 atoms, 200 k-points, spin-polarised) to 29 s (8 atoms, 10×10×10 k-mesh, spin-polarised) on 4 vCPUs (AMD EPYC), summing to 2.7 min.", "r²SCAN relaxation (4 atoms, 810 k-points, spin-polarised, 5 steps): 14 s on 4 vCPUs (AMD EPYC).", "r²SCAN relaxation, 2 runs (spin-polarised): 18 s (8 atoms, 432 k-points, 10 steps) and 20 s (4 atoms, 4,394 k-points, 6 steps) on 16 vCPUs (AMD EPYC).", "r²SCAN single point with band energies (8 atoms, 968 k-points, bands at 234 k-points, spin-polarised): 13 s on 16 vCPUs (AMD EPYC).", "Together these used 26 vCPU-minutes."]}}